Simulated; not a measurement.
{"series": "Displacing an atom A, bonded to 4 X, in crystals AX of the wurtzite structure, with the kick's direction fixed (about 3° off [0 0 0 1], 3° from pointing at a bonded neighbour)", "what_changes": "the crystal", "about": "These values are gathered from the members' own records, and the series may have further members that aren't given here. A pair of members is compared in the methods that have both. The methods disagree on it if two put it in opposite orders, each by more than any stated margin, and it's otherwise too close to tell if one is within that margin. Signs are counted likewise. A percentage is null where the mean size is within the margin. Agreement between methods doesn't show that they're right.", "quantities": [{"quantity": "the threshold displacement energy for any lasting damage, in eV", "methods_and_checks": ["Molecular dynamics in r²SCAN, in VASP, from rest, in cells of about 140 to 200 atoms. The damage may be among any of the crystal's elements, and not only the struck one. In tetrahedral semiconductors this method passed its check against measurements. It sets r²SCAN's least threshold for a vacancy and an interstitial, over 10 to 16 directions, against one study's least threshold for each atom, as measured by irradiation with electrons: Si in Si, 10.4 against 12.9 eV (−19%, Loferski and Rappaport, Phys. Rev. 111, 432 (1958)); Ge in Ge, 9.52 against 14.5 eV (−34%, Loferski and Rappaport, Phys. Rev. 111, 432 (1958)); C in diamond, 31.1 against 35 eV (−11%, Phys. Rev. B 14, 3690 (1976)); C in SiC (3C), 18 against 21 eV (−14%, Limoge, C. R. Physique 9, 370 (2008)); As in GaAs, 10.4 against 10 eV (+4%, Barry et al., IEEE Trans. Nucl. Sci. 37, 1726 (1990)); P in InP, 10.4 against 8 eV (+30%, Massarani and Bourgoin, Phys. Rev. B 34, 2470 (1986)); Ga in GaN, 23.7 against 19 eV (+25%, IEEE Trans. Nucl. Sci. (2002)). The median error is 19%, against a pass mark of 25%. Of the 13 pairs whose measured values differ by a factor of 1.5 or more, 11 are in the right order, against a mark of 80%, and the error in their log ratios is 32% of those ratios' size, against a mark of 50%. Our rule for an empty site was changed after InP's first results had been seen. That is 7 of the 14 atoms that were planned, and the rest were left out for their cost and their little use in chips. Indium in InP wasn't among them, as its two measurements disagree (3 to 4 eV, and 6.7), but our 10.4 eV is at least 55% over both, and with 6.7 the pairs' order would just miss its mark. Our damage may be among any element and has to last only a picosecond or less, whereas a measurement is put down to one element, and sees only defects that last far longer."], "members": [{"member": "Al in AlN", "note": "The site that is emptied is one of N.", "r²SCAN": 102.0}, {"member": "Ga in GaN", "note": "The site that is emptied is one of N.", "r²SCAN": 41.0}]}, {"quantity": "the threshold displacement energy for a vacancy and an interstitial, in eV", "methods_and_checks": ["Molecular dynamics in r²SCAN, in VASP, from rest, in cells of about 140 to 200 atoms. The damage may be among any of the crystal's elements, and not only the struck one. In tetrahedral semiconductors this method passed its check against measurements. It sets r²SCAN's least threshold for a vacancy and an interstitial, over 10 to 16 directions, against one study's least threshold for each atom, as measured by irradiation with electrons: Si in Si, 10.4 against 12.9 eV (−19%, Loferski and Rappaport, Phys. Rev. 111, 432 (1958)); Ge in Ge, 9.52 against 14.5 eV (−34%, Loferski and Rappaport, Phys. Rev. 111, 432 (1958)); C in diamond, 31.1 against 35 eV (−11%, Phys. Rev. B 14, 3690 (1976)); C in SiC (3C), 18 against 21 eV (−14%, Limoge, C. R. Physique 9, 370 (2008)); As in GaAs, 10.4 against 10 eV (+4%, Barry et al., IEEE Trans. Nucl. Sci. 37, 1726 (1990)); P in InP, 10.4 against 8 eV (+30%, Massarani and Bourgoin, Phys. Rev. B 34, 2470 (1986)); Ga in GaN, 23.7 against 19 eV (+25%, IEEE Trans. Nucl. Sci. (2002)). The median error is 19%, against a pass mark of 25%. Of the 13 pairs whose measured values differ by a factor of 1.5 or more, 11 are in the right order, against a mark of 80%, and the error in their log ratios is 32% of those ratios' size, against a mark of 50%. Our rule for an empty site was changed after InP's first results had been seen. That is 7 of the 14 atoms that were planned, and the rest were left out for their cost and their little use in chips. Indium in InP wasn't among them, as its two measurements disagree (3 to 4 eV, and 6.7), but our 10.4 eV is at least 55% over both, and with 6.7 the pairs' order would just miss its mark. Our damage may be among any element and has to last only a picosecond or less, whereas a measurement is put down to one element, and sees only defects that last far longer."], "members": [{"member": "Al in AlN", "note": "The site that is emptied is one of N.", "r²SCAN": 102.0}, {"member": "Ga in GaN", "note": "The site that is emptied is one of N.", "r²SCAN": 41.0}]}, {"quantity": "the energy stored in the relaxed damage that the weakest damaging kick leaves, in eV", "methods_and_checks": ["Single points in VASP, without spin, on the damage that r²SCAN's molecular dynamics left, relaxed in r²SCAN. The members' damage may be of different kinds. These energies haven't been checked against measurements."], "members": [{"member": "Al in AlN", "note": "The site that is emptied is one of N.", "r²SCAN": 18.89, "PBEsol": 17.26, "RPBE": 17.96, "HSE06": 18.31}, {"member": "Ga in GaN", "note": "The site that is emptied is one of N.", "r²SCAN": 8.15, "PBEsol": 7.39, "RPBE": 7.69, "HSE06": 7.98}], "agreement": {"margin": 0.2, "all methods": {"on_each_member's_sign": {"agree": 2, "disagree": 0}, "on_each_pair's_order": {"agree": 1, "disagree": 0}}, "PBEsol against r²SCAN": {"on_each_member's_sign": {"agree": 2, "disagree": 0}, "on_each_pair's_order": {"agree": 1, "disagree": 0}, "mean_difference": -1.19, "mean_absolute_difference_as_percent_of_the_mean_size": 8.8, "mean_absolute_difference_in_changes_between_members_as_percent_of_their_mean_size": 8.1}, "RPBE against r²SCAN": {"on_each_member's_sign": {"agree": 2, "disagree": 0}, "on_each_pair's_order": {"agree": 1, "disagree": 0}, "mean_difference": -0.695, "mean_absolute_difference_as_percent_of_the_mean_size": 5.1, "mean_absolute_difference_in_changes_between_members_as_percent_of_their_mean_size": 4.4}, "HSE06 against r²SCAN": {"on_each_member's_sign": {"agree": 2, "disagree": 0}, "on_each_pair's_order": {"agree": 1, "disagree": 0}, "mean_difference": -0.375, "mean_absolute_difference_as_percent_of_the_mean_size": 2.8, "mean_absolute_difference_in_changes_between_members_as_percent_of_their_mean_size": 3.8}}}]}